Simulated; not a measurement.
{"formula": "BaAg2F8", "space_group": "I-4", "property": "band gap", "method": {"name": "HSE06, without phonons or spin–orbit coupling, but for the values that name the coupling", "program": "dft", "known_error": "In our one test on a compound with trivalent Cu, Ag or Au, the mixed-valent AgO, HSE06's gap was a few tenths of an eV narrower than the measured one, though it often overstates other metals' gaps between d levels."}, "notes": ["If this gap lies between the filled and the empty d levels of Ag, excitations within that shell can absorb light far below it.", "Coordinates of k are in the reciprocal axes of the conventional cell."], "structure": {"cell": {"a": 9.769, "c": 7.175}, "sites": [["Ag", "8g", 0.1607, 0.2166, 0.6182], ["Ba", "2a", 0, 0, 0], ["Ba", "2c", 0, 0.5, 0.25], ["F", "8g", 0.0213, 0.827, 0.7011], ["F", "8g", 0.041, 0.7822, 0.2878], ["F", "8g", 0.105, 0.6065, 0.9562], ["F", "8g", 0.1577, 0.2482, 0.025]], "relaxed_in": "r²SCAN", "starting_structure": "a guess, made by putting other elements into another crystal's structure, and relaxing or resizing it with learned potentials"}, "values": {"band_gap_eV": 3.95, "gap_type": "indirect, but nearly direct", "valence_top_at": "zone-boundary point k = (0.5, 0, 0.5)", "conduction_bottom_at": "zone-boundary point k = (0.5, 0.5, 0)", "least_direct_gap_eV": 3.97, "least_direct_gap_at": "zone-boundary point k = (0.5, 0.5, 0)", "band_gap_with_spin_orbit_eV": 3.9}, "ground_state": {"method": "r²SCAN", "program": "dft", "energy_above_hull_meV_per_atom": 0, "band_gap_eV": 2.31, "magnetic_order": "none"}, "notes_on_the_results": {"notes": ["The gap with spin–orbit coupling is HSE06's, less the 0.05 eV that the coupling takes from the gap in r²SCAN on this structure.", "In hindsight, the test on AgO probably shows no error of HSE06's."]}, "run_times": {"this_property": ["HSE06 single point with band energies (22 atoms, 45 k-points, bands at 4 k-points): 81 s on 16 vCPUs (AMD EPYC).", "r²SCAN+SOC single point with band energies (22 atoms, 32 k-points, with a search for the band edges over many further k-points): 77 s on 16 vCPUs (AMD EPYC).", "Together these used 42 vCPU-minutes.", "Of these, the runs added for a study of the band edges with spin–orbit coupling (methods run: r²SCAN+SOC) used 21 vCPU-minutes.", "A calculation may also rest on runs that weren't added for it."]}}